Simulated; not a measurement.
{"series": "The resistance of the Σ11 (554)/(-1-18)[1-10] asymmetric tilt boundary in cubic conductors", "what_changes": "the conductor, and with it any crystal structure and the boundary's lowest form, such as which element lies on its plane", "about": "These values are gathered from the members' own records, and the series may have further members that aren't given here. A pair of members is compared in the methods that have both. The methods disagree on it if two put it in opposite orders, each by more than any stated margin, and it's otherwise too close to tell if one is within that margin. Signs are counted likewise. A percentage is null where the mean size is within the margin. Agreement between methods doesn't show that they're right.", "quantities": [{"quantity": "the specific resistance at 300 K, in fΩ m²", "methods_and_checks": [{"for": ["Cu (fcc)", "Al (fcc)", "Mo (bcc)", "Nb (bcc)"], "about": "Landauer transmission from plane-wave DFT, in r²SCAN, PBEsol and LAK (the meta-GGA of Lebeda, Aschebrock and Kümmel), across one flat, ordered boundary that r²SCAN relaxed from potentials' proposals. The resistance leaves out the perfect crystals' ballistic one. This method missed its lab check. As a share of what measured polycrystals show for each boundary crossed, which is itself uncertain by up to twofold, the median resistance of clean coincidence boundaries was about 90% in Al, 20% in Cu and 20% in Ni. Against less certain measurements it was about 50% in Au and 80% in Mo. Aluminium's coherent twin resisted 9 times as much as in its one measurement, in each of two programs. Earlier studies by this method missed too, as real boundaries in bulk metals resisted more than the calculated ones."}, {"for": ["Ta (bcc)", "W (bcc)"], "about": "Landauer transmission from plane-wave DFT, in r²SCAN, PBEsol, LAK (the meta-GGA of Lebeda, Aschebrock and Kümmel) and PBEsol+SOC (with spin–orbit coupling), across one flat, ordered boundary that r²SCAN relaxed from potentials' proposals. The resistance leaves out the perfect crystals' ballistic one. This method missed its lab check. As a share of what measured polycrystals show for each boundary crossed, which is itself uncertain by up to twofold, the median resistance of clean coincidence boundaries was about 90% in Al, 20% in Cu and 20% in Ni. Against less certain measurements it was about 50% in Au and 80% in Mo. Aluminium's coherent twin resisted 9 times as much as in its one measurement, in each of two programs. Earlier studies by this method missed too, as real boundaries in bulk metals resisted more than the calculated ones."}, {"for": ["V (bcc)"], "about": "The resistance leaves out the perfect crystals' ballistic one. This method missed its lab check. As a share of what measured polycrystals show for each boundary crossed, which is itself uncertain by up to twofold, the median resistance of clean coincidence boundaries was about 90% in Al, 20% in Cu and 20% in Ni. Against less certain measurements it was about 50% in Au and 80% in Mo. Aluminium's coherent twin resisted 9 times as much as in its one measurement, in each of two programs. Earlier studies by this method missed too, as real boundaries in bulk metals resisted more than the calculated ones."}], "members": [{"member": "Cu (fcc)", "note": "The bicrystal in which it was searched was distorted even in its grains' middles, so thicker grains may have another form. An atom moved by 0.2 Å in the last relaxation, so this form differs from the bicrystal's.", "r²SCAN": 0.154, "PBEsol": 0.154, "LAK": 0.158}, {"member": "Al (fcc)", "r²SCAN": 0.39, "PBEsol": 0.341, "LAK": 0.404}, {"member": "Mo (bcc)", "note": "In the transmission's longer slab r²SCAN leaves a force of 0.11 eV/Å on a relaxed atom.", "r²SCAN": 1.09, "PBEsol": 1.04, "LAK": 1.16}, {"member": "Nb (bcc)", "note": "In the transmission's longer slab r²SCAN leaves a force of 0.10 eV/Å on a relaxed atom.", "r²SCAN": 0.682, "PBEsol": 0.657, "LAK": 0.714}, {"member": "Ta (bcc)", "r²SCAN": 0.792, "PBEsol": 0.744, "LAK": 0.864, "PBEsol+SOC": 0.757}, {"member": "V (bcc)"}, {"member": "W (bcc)", "note": "In the transmission's longer slab r²SCAN leaves a force of 0.12 eV/Å on a relaxed atom.", "r²SCAN": 1.91, "PBEsol": 1.71, "LAK": 2.28, "PBEsol+SOC": 2.0}]}]}